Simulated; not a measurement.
{"formula": "Rb2TcI5Br", "space_group": "I4mm", "property": "effective masses", "method": {"name": "r²SCAN+rVV10 without spin–orbit coupling or phonons, as the bare bands' conductivity masses, averaged over each edge's carriers at 300 K", "program": "The DFT code and BoltzTraP2 26.3.1", "known_error": "We have no test on magnets, whose masses depend strongly on the functional."}, "notes": ["A carrier's mass is the harmonic mean over directions.", "The distance to the next band is the least at one k-point, among the states within 0.1 eV of the edge.", "The masses are averaged over magnetic domains.", "Spin–orbit coupling on its heavy atoms can change the masses markedly.", "The moments are held in their order, which a real crystal may have lost at 300 K. Another order, even of nearly the same energy, can halve or double a heavy mass.", "The remaining notes are on the crystal's structure and ground state.", "Without a U, the gap in r²SCAN+rVV10 of a compound with moments on an open d shell can be several times too narrow.", "With spin–orbit coupling a gap in r²SCAN+rVV10 is usually too narrow, so it needn't be nearer the real one than the gap without.", "r²SCAN+rVV10 can choose the wrong magnetic order, or give one to a crystal that really has none."], "values": {"electron_mass_mₑ": 1.4, "electron_masses_by_direction_mₑ": {"in the ab plane": 1.9, "along c": 1.0}, "electron_density_of_states_mass_mₑ": 2.2, "effective_density_of_conduction_states_at_300_K_per_cm3": 8.1e+19, "distance_to_the_next_conduction_band_of_its_spin_eV": 0.09, "hole_mass_mₑ": 0.97, "hole_masses_by_direction_mₑ": {"in the ab plane": 0.74, "along c": 2.6}, "hole_density_of_states_mass_mₑ": 2.2, "effective_density_of_valence_states_at_300_K_per_cm3": 8.4e+19, "distance_to_the_next_valence_band_of_its_spin_eV": 0.0}, "structure": {"cell": {"a": 7.937, "c": 10.959}, "sites": [["Rb", "4b", 0, 0.5, 0], ["Tc", "2a", 0, 0, 0.2473], ["I", "2a", 0, 0, 0.495], ["I", "8c", 0.2441, 0.2441, 0.2496], ["Br", "2a", 0, 0, 0.0162]], "relaxed_in": "r²SCAN+rVV10", "starting_structure": "a calculated one from the Alexandria database"}, "ground_state": {"method": "r²SCAN+rVV10", "program": "dft", "energy_above_hull_meV_per_atom": 6, "magnetic_order": "antiferromagnetic"}, "notes_on_the_results": {"notes": ["The magnetic cell is twice as large as the crystal's primitive cell. That folds the bands, so the next band can be the same one, brought from another wavevector."]}, "run_times": {"this_property": ["r²SCAN+rVV10 single point with band energies, 7 runs (18 atoms, 64 k-points, spin-polarised): from 42 s (bands at 1 k-point) to 11 min (bands at 320 k-points) on 16 vCPUs, summing to 34 min.", "BoltzTraP2, band interpolation and Boltzmann transport (18 atoms, 20 bands, 473 irreducible k-points): 11 s on 4 vCPUs (AMD EPYC).", "Together these used 8.9 vCPU-hours."]}}